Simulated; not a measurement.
{"formula": "KCuCrSe3", "space_group": "P2_1/m", "property": "orbital make-up of the electronic states", "method": {"name": "r²SCAN, with Löwdin's projections of the states", "program": "our DFT code", "known_error": "In our tests on 61 crystals, our DFT code and VASP agreed within 0.05 eV on a centre and 1 point on a share nine times in ten, but another choice of orbitals often changes a share by 10 to 60% of itself, and typically moves a centre by 0.1 eV, or by 0.3 for an early metal's d and 0.7 for a metal's p."}, "notes": ["Our DFT code projects the states on free atoms' orbitals, made orthogonal by Löwdin's method, and our own script averages over energy, so counts and shares are approximate.", "A shell's centre is the mean energy of the middle 80% of its filled states, over all its element's atoms, and its marks are the means around their 10% and 90% points. Its count includes its share of the bonds, so a formally empty shell has one too.", "Energies are from the Fermi level, and states are counted down to −12 eV, or −17 for K 3p, Cr 3d and Se 4p. A shell may have gaps between its marks, so its centre is a mean and needn't be a level. Weight in a distant band can pull a mark far out, and the centre too.", "Densities of states are of both spins, and are converged to about 5%, except beside narrow peaks and in dips. Those at the Fermi level are averaged over about 0.1 eV, so beside a steep edge they take in its tail.", "The empty d shell of K isn't projected on, though those of Ca, Sr and Ba are. So the other atoms' figures take in part of that weight, and can read up to about a fifth higher than they would beside one of those three.", "The rest of the states lies in shells that aren't named, such as most elements' outer s, or in no orbital, as between the atoms. Most metals' empty p shells aren't projected on, so their neighbours' counts and shares take in part of that weight.", "These states are calculated without spin–orbit coupling, which would split Se 4p.", "The remaining notes are on the crystal's structure and ground state.", "Without a U, r²SCAN can turn an insulating sulfide or selenide with moments into a metal, as r²SCAN did GaV₄S₈ in our tests, though most such metals had no gap in HSE06 either.", "r²SCAN can give a metal moments that are too large, or that the real one lacks, and can choose the wrong order."], "caution": "The crystal's structure or ground state is in some doubt; see the notes after the results.", "values": {"filled_shells": {"K 3p": {"electrons_per_atom": 6.0, "centre_eV": -14.01, "lower_mark_eV": -14.2, "upper_mark_eV": -13.7}, "Cu 3d": {"electrons_per_atom": 9.6, "centre_eV": -2.53, "lower_mark_eV": -3.9, "upper_mark_eV": -0.9}, "Cr 3d": {"electrons_per_atom": 4.7, "centre_eV": -2.01, "lower_mark_eV": -4.5, "upper_mark_eV": -0.8}, "Se 4p": {"electrons_per_atom": 4.8, "centre_eV": -2.68, "lower_mark_eV": -4.7, "upper_mark_eV": -0.6}}, "states_at_the_fermi_level_per_eV_per_atom": 0.27, "mean_states_per_eV_per_atom_in_ranges_from_the_fermi_level": {"−1.5 to 0 eV": 0.84, "−0.3 to 0 eV": 0.4, "0 to 0.3 eV": 0.3, "0 to 1.5 eV": 0.11}, "shares_at_the_fermi_level_percent": {"Se 4p": 64, "Cu 3d": 21, "Cr 3d": 11, "the rest": 4}, "states_at_the_fermi_level_per_eV_per_atom_of_its_element": {"Cu 3d": 0.33, "Cr 3d": 0.19, "Se 4p": 0.35}}, "structure": {"cell": {"a": 8.576, "b": 3.744, "c": 9.451, "beta": 113.37}, "sites": [["K", "2e", 0.222, 0.25, 0.25], ["Cu", "2e", 0.0786, 0.25, 0.5992], ["Cr", "2e", 0.6767, 0.25, 0.15], ["Se", "2e", 0.1271, 0.25, 0.864], ["Se", "2e", 0.5294, 0.25, 0.8593], ["Se", "2e", 0.7709, 0.25, 0.4476]], "relaxed_in": "r²SCAN", "starting_structure": "a calculated one from the Alexandria database"}, "ground_state": {"method": "r²SCAN", "program": "our DFT code", "energy_above_hull_meV_per_atom": 3, "magnetic_order": "ferromagnetic", "kind_of_order_is_decided_in_this_method": false}, "notes_on_the_results": {"notes": ["Within 1.5 eV of the Fermi level the density of states, per eV and atom and averaged over about 0.1 eV, is highest (1.29) at −0.75 eV. Unaveraged, it is under 0.002, as in a gap or a very light band, from about +0.83 to +1.53 eV.", "The remaining notes are on the crystal's structure and ground state.", "The magnetic order is undecided, since the lowest states are too close to rank with confidence."]}, "run_times": {"this_property": ["Our DFT code, r²SCAN single point with density of states (12 atoms, 200 k-points, 1,296-point k-mesh for the density of states, spin-polarised): 84 s on 16 vCPUs (AMD EPYC)."]}}